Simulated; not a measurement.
{"formula": "As2O5", "space_group": "P4_12_12", "property": "relaxed structure and ground state", "method": {"name": "PBE", "program": "dft", "in_general": "The crystal is relaxed with density functional theory in a plane-wave PAW code, using PBE, a GGA functional, with spin. DFT starts from a learned potential's guess (PET-MAD or PET-OMat) where that lies near the starting structure, and from the starting structure too where the guess goes far. A few collinear magnetic orders are tried wherever a moment survives, and the relaxation keeps the starting symmetry unless such an order lowers it. All this is at 0 K, for perfectly ordered crystals, without zero-point energy, spin–orbit coupling, a Hubbard U or long-range dispersion forces."}, "values": {"volume_Å3_per_atom": 12.83, "density_g_per_cm3": 4.25, "formation_energy_eV_per_atom": -1.053, "band_gap_eV": 1.46, "least_direct_gap_eV": 1.46, "magnetic_order": "none"}, "structure": {"cell": {"a": 8.742, "c": 4.7}, "sites": [["As", "4a", 0.0972, 0.0972, 0], ["As", "4a", 0.716, 0.716, 0], ["O", "4a", 0.4433, 0.4433, 0], ["O", "8b", 0.0244, 0.7543, 0.674], ["O", "8b", 0.1549, 0.2653, 0.7694]], "relaxed_in": "PBE", "starting_structure": "a measured one from the Crystallography Open Database", "before_relaxation": {"space_group": "P2_12_12_1", "cell": {"a": 4.626, "b": 8.45, "c": 8.646}, "sites": [["As", "4a", 0.116, 0.0326, 0.2836], ["As", "4a", 0.1216, 0.6525, 0.9015], ["O", "4a", 0.05, 0.0061, 0.4743], ["O", "4a", 0.0951, 0.3166, 0.5403], ["O", "4a", 0.1329, 0.1061, 0.7547], ["O", "4a", 0.1683, 0.5155, 0.3324], ["O", "4a", 0.2112, 0.2257, 0.251]]}}, "measured": ["Measured at an unlisted temperature, in space group P2_12_12_1: a = 4.626 Å, b = 8.450 Å and c = 8.646 Å (Jansen, Angewandte Chemie, 1977; COD 9012846). The relaxed volume is 6.3% larger. The relaxed crystal is more symmetric than the measured one: its cell's shape differs by strains of up to 1.4%, and its atoms are displaced by up to 0.21 Å."], "notes_on_the_results": {"notes": ["Relaxed As₂O₅: space group P4_12_12, 28 atoms in the primitive cell, 12.83 Å³ per atom, 4.25 g/cm³", "The crystal began in space group P2_12_12_1 with 28 atoms in the primitive cell, and ended within 0.03 Å of this higher symmetry.", "Neighbours: As1 has 6 O (2 at 1.82, 2 at 1.87 and 2 at 1.89 Å) [AsO₆ octahedron, angles 82 to 97°]. As2 has 4 O (2 at 1.70 and 2 at 1.73 Å) [AsO₄ tetrahedron, angles 98 to 118°]. O1 has 2 As at 1.82 Å (135° apart). O2 has 2 As at 1.73 and 1.87 Å (122° apart). O3 has 2 As at 1.70 and 1.89 Å (133° apart).", "Formation energy: −1.053 eV per atom, from grey As (space group R-3m) and O₂ molecules.", "Magnetism: no moments survive from a start with parallel spins.", "Band gap (PBE): 1.46 eV, direct, at Γ."]}, "run_times": {"this_calculation": ["PBE single point (28 atoms, 45 k-points, spin-polarised): 51 s on 4 vCPUs (AMD EPYC).", "PBE relaxation, 2 runs (28 atoms): 9 s (108 k-points, 2 steps) and 10 s (45 k-points, 9 steps) on 16 vCPUs (AMD EPYC).", "PBE relaxation (28 atoms, 24 k-points, 12 steps): 85 s on 4 vCPUs (AMD EPYC).", "PBE single point with band energies (28 atoms, 24 k-points, bands at 52 k-points): 11 s on 16 vCPUs (AMD EPYC).", "PBE single point with band energies (28 atoms, 24 k-points, bands at 4 k-points): 22 s on 4 vCPUs (AMD EPYC).", "Together these used 19 vCPU-minutes."]}}